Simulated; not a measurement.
{"formula": "Pd6Ag2Ge", "space_group": "P-62m", "property": "plasma frequency and Fermi velocity", "method": {"name": "r²SCAN", "program": "The DFT code and BoltzTraP2 26.3.1", "known_error": "In our tests on 28 metals, its plasma frequencies missed the measured ones by 13% in the median and were mostly too high, most of all in the magnets Fe and FeSn, at 1.7 and 2.6 times the measured."}, "notes": ["BoltzTraP2 interpolated the bands from 144 irreducible k-points. The sums over the Fermi surface are at 300 K, without spin–orbit coupling. The plasma frequency is Drude's, unscreened. All electrons are taken to have one mean free path λ, which isn't calculated. Correlations that make electrons heavier are left out."], "structure": {"cell": {"a": 7.529, "c": 2.842}, "sites": [["Pd", "3f", 0.2746, 0, 0], ["Pd", "3g", 0.6353, 0, 0.5], ["Ag", "2c", "1/3", "2/3", 0], ["Ge", "1b", 0, 0, 0.5]], "relaxed_in": "r²SCAN", "starting_structure": "a calculated one from the Alexandria database"}, "values": {"plasma_frequency_eV": 4.94, "rms_fermi_velocity_1e5_m_per_s": 6.7, "resistivity_times_mean_free_path_1e-16_ohm_m2": 14.0, "lowest_plasma_frequency_eV": 4.48, "highest_plasma_frequency_eV": 5.74, "resistivity_times_mean_free_path_along_best_axis_1e-16_ohm_m2": 9.89, "resistivity_times_mean_free_path_along_worst_axis_1e-16_ohm_m2": 17.7}, "ground_state": {"method": "r²SCAN", "program": "dft", "energy_above_hull_meV_per_atom": 64, "magnetic_order": "none"}, "notes_on_the_results": {"notes": ["The plasma frequency is 4.48 eV in the ab plane and 5.74 along c, with a root mean square of 4.94. On their own k-mesh, these sums have 0.32 states per eV and atom at the Fermi level.", "The resistivity times λ is 17.7 × 10⁻¹⁶ Ω m² in the ab plane and 9.89 along c, with a harmonic mean of 14.0."]}, "run_times": {"this_property": ["r²SCAN single point with band energies, 2 runs (9 atoms, 378 k-points): 38 s (bands at 63 k-points) and 47 s (bands at 144 k-points) on 4 vCPUs (Intel Xeon).", "r²SCAN single point with band energies (9 atoms, 378 k-points, bands at 320 k-points): 25 s on 16 vCPUs (AMD EPYC).", "BoltzTraP2, band interpolation and Boltzmann transport, 2 runs (9 atoms): 10 s (9 bands, 144 irreducible k-points) and 14 s (11 bands, 63 irreducible k-points) on 4 vCPUs (AMD EPYC).", "Together these used 14 vCPU-minutes."]}}